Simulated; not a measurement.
{"formula": "C12H17PS", "space_group": "P1", "property": "relaxed structure and formation energy", "method": {"name": "r²SCAN+rVV10", "program": "dft", "known_error": "On molecular and organic crystals with hydrogen in our tests, none with a Hubbard U, it put 14 formation energies 0.1 eV per atom below their measured enthalpies, and made volumes 5% too small, on average. Its competing phases and elements may have used any of our builds. Put on one zero, their energies agreed within 0.13 meV per atom in nine of ten, but about one magnetic run in fifty ended in another state."}, "notes": ["The hull is built from a list of measured and predicted phases of these elements, in the same method. Most of those were relaxed by a learned potential and then loosely by DFT, which in a few left the potential's cell as it was.", "The formation energy leaves out zero-point energy, which matters with so much hydrogen.", "The cohesive energy is relative to free atoms, and not to free molecules.", "An organic compound can lie far above the hull and still keep, since its bonds change only over high barriers.", "The groups are judged by their atoms' distances, and leave out bonds to metals.", "A label such as C1 counts that element's sites, in the structure's order.", "Our list of phases has no other structure of this formula, so none was compared.", "In a crystal of molecules, the gap in r²SCAN+rVV10 was typically 35 to 45% narrower than by G₀W₀ in our tests."], "values": {"formation_energy_eV_per_atom": -0.113, "energy_above_hull_meV_per_atom": 76, "cohesive_energy_eV_per_atom": 4.59, "band_gap_eV": 3.6, "gap_is_direct": false, "least_direct_gap_eV": 3.63, "density_g_per_cm3": 1.25, "volume_Å3_per_atom": 9.61, "magnetic_order": "none", "covalent_groups_of_non_metals_per_formula_unit": {"C12H17PS": 1}, "dimensions_of_bonding": 0, "is_polar": true, "nearest_neighbours_Å": {"C–H": 1.08, "C–C": 1.39, "C–P": 1.81, "P–S": 1.96}, "neighbours": {"C1, C3, C10, C11, C15, C16, C17, C19, C20 and C23": "1 H at 1.08 to 1.09 Å and 2 C at 1.39 to 1.40 Å (C–C–C 120°)", "C2, C4, C12 and C18": "1 H at 1.09 to 1.10 Å, 2 C at 1.52 to 1.54 Å (C–C–C 114 to 115°) and 1 P at 1.85 Å", "C5, C7, C13 and C14": "3 H at 1.09 Å and 1 C at 1.52 Å", "C6, C8, C22 and C24": "2 H at 1.09 to 1.10 Å (107 to 108° apart) and 2 C at 1.53 to 1.54 Å (C–C–C 107 to 108°)", "C9 and C21": "2 C at 1.39 to 1.40 Å (119° apart) and 1 P at 1.81 Å", "H1, H2, H3, H4, H5, H6, H7, H8, H9, H10, H11, H12, H13, H14, H15, H16, H17, H18, H19, H20, H21, H22, H23, H24, H25, H26, H27, H28, H29, H30, H31, H32, H33 and H34": "1 C at 1.08 to 1.10 Å", "P1 and P2": "3 C at 1.81 to 1.85 Å and 1 S at 1.96 Å", "S1 and S2": "1 P at 1.96 Å"}, "lowest_mixture_of_other_formulas": [{"formula": "CH4", "space_group": "I-43m", "share_of_atoms": 0.685, "formation_energy_eV_per_atom": -0.258, "structure_is_from": "the Materials Project"}, {"formula": "C", "share_of_atoms": 0.25}, {"formula": "PS", "space_group": "P2_1/c", "share_of_atoms": 0.065, "formation_energy_eV_per_atom": -0.182, "structure_is_by_analogy": true}], "energy_above_that_mixture_meV_per_atom": 76}, "structure": {"cell": {"a": 7.013, "b": 8.947, "c": 9.89, "alpha": 75.68, "beta": 84.7, "gamma": 83.24}, "sites": [["C", "1a", 0, 0, 0], ["C", "1a", 0.0164, 0.5415, 0.6759], ["C", "1a", 0.0241, 0.9619, 0.7655], ["C", "1a", 0.1187, 0.1974, 0.221], ["C", "1a", 0.1412, 0.4745, 0.5668], ["C", "1a", 0.1313, 0.1002, 0.3723], ["C", "1a", 0.1493, 0.3667, 0.2037], ["C", "1a", 0.1599, 0.9292, 0.3691], ["C", "1a", 0.1863, 0.046, 0.9801], ["C", "1a", 0.2098, 0.0071, 0.7457], ["C", "1a", 0.2901, 0.0497, 0.8522], ["C", "1a", 0.3259, 0.9102, 0.2607], ["C", "1a", 0.3424, 0.7604, 0.2125], ["C", "1a", 0.5042, 0.6452, 0.8673], ["C", "1a", 0.625, 0.2219, 0.418], ["C", "1a", 0.6446, 0.3734, 0.3432], ["C", "1a", 0.6431, 0.1807, 0.5616], ["C", "1a", 0.6653, 0.5336, 0.8251], ["C", "1a", 0.6824, 0.4835, 0.412], ["C", "1a", 0.6817, 0.2902, 0.6307], ["C", "1a", 0.7004, 0.4429, 0.5562], ["C", "1a", 0.8455, 0.5072, 0.9089], ["C", "1a", 0.9194, 0.9592, 0.8926], ["C", "1a", 1.0113, 0.4378, 0.8245], ["H", "1a", 0.003, 0.1276, 0.4366], ["H", "1a", 0.0277, 0.8935, 0.341], ["H", "1a", 0.0627, 0.6537, 0.6786], ["H", "1a", 0.0359, 0.4204, 0.2649], ["H", "1a", 0.1017, 0.3603, 0.5658], ["H", "1a", 0.1504, 0.4283, 0.8695], ["H", "1a", 0.1271, 0.5496, 0.4621], ["H", "1a", 0.1472, 0.4322, 0.095], ["H", "1a", 0.1935, 0.8538, 0.4711], ["H", "1a", 0.2124, 0.748, 0.1649], ["H", "1a", 0.255, 0.1309, 0.4161], ["H", "1a", 0.2927, 0.4617, 0.5896], ["H", "1a", 0.2931, 0.0084, 0.6476], ["H", "1a", 0.2877, 0.3764, 0.2414], ["H", "1a", 0.365, 0.6619, 0.3018], ["H", "1a", 0.3831, 0.6631, 0.8011], ["H", "1a", 0.4337, 0.0872, 0.8374], ["H", "1a", 0.4641, 0.7548, 0.1359], ["H", "1a", 0.4609, 0.9182, 0.305], ["H", "1a", 0.4518, 0.5984, 0.9753], ["H", "1a", 0.5526, 0.7589, 0.8589], ["H", "1a", 0.6089, 0.4215, 0.8391], ["H", "1a", 0.5984, 0.1363, 0.3628], ["H", "1a", 0.6299, 0.4047, 0.2312], ["H", "1a", 0.6305, 0.062, 0.6192], ["H", "1a", 0.6968, 0.6024, 0.3552], ["H", "1a", 0.6966, 0.2547, 0.7425], ["H", "1a", 0.7731, 0.9273, 0.9086], ["H", "1a", 0.8178, 0.4317, 1.0125], ["H", "1a", 0.8804, 0.6182, 0.9237], ["H", "1a", 0.9147, 0.9975, 0.0976], ["H", "1a", 0.9598, 0.9298, 0.6823], ["H", "1a", 0.986, 0.3201, 0.8214], ["H", "1a", 0.978, 0.1886, 0.1847], ["P", "1a", 0.2994, 0.0906, 0.1213], ["P", "1a", 0.7591, 0.588, 0.6409], ["S", "1a", 0.5408, 0.1856, 0.0584], ["S", "1a", 0.6859, 0.8, 0.535]], "relaxed_in": "r²SCAN+rVV10", "before_relaxation": {"source": "a measured one from the Crystallography Open Database", "space_group": "P1", "cell": {"a": 7.166, "b": 9.1, "c": 10.08, "alpha": 75.8, "beta": 84.52, "gamma": 83.91}, "sites": [["C", "1a", 0, 0, 0], ["C", "1a", 0.0008, 0.5394, 0.6777], ["C", "1a", 0.0216, 0.9648, 0.7721], ["C", "1a", 0.1228, 0.1857, 0.2222], ["C", "1a", 0.1286, 0.4687, 0.5759], ["C", "1a", 0.1386, 0.0896, 0.3693], ["C", "1a", 0.1512, 0.3522, 0.2047], ["C", "1a", 0.1662, 0.9243, 0.3645], ["C", "1a", 0.1816, 0.043, 0.9829], ["C", "1a", 0.2009, 0.0076, 0.7546], ["C", "1a", 0.2828, 0.0478, 0.8574], ["C", "1a", 0.3249, 0.9072, 0.2541], ["C", "1a", 0.3373, 0.7619, 0.2064], ["C", "1a", 0.4974, 0.6429, 0.8511], ["C", "1a", 0.6313, 0.2249, 0.4157], ["C", "1a", 0.645, 0.3725, 0.3453], ["C", "1a", 0.6481, 0.1823, 0.5551], ["C", "1a", 0.6547, 0.5339, 0.8152], ["C", "1a", 0.6777, 0.4817, 0.4126], ["C", "1a", 0.6837, 0.2902, 0.6227], ["C", "1a", 0.6971, 0.4397, 0.5543], ["C", "1a", 0.8259, 0.5132, 0.8995], ["C", "1a", 0.92, 0.9627, 0.8954], ["C", "1a", 0.9908, 0.4438, 0.8239], ["H", "1a", 0.0239, 0.108, 0.4261], ["H", "1a", 0.0497, 0.8916, 0.3419], ["H", "1a", 0.0509, 0.6362, 0.679], ["H", "1a", 0.0588, 0.3957, 0.2643], ["H", "1a", 0.0961, 0.3661, 0.5829], ["H", "1a", 0.1075, 0.445, 0.8669], ["H", "1a", 0.1124, 0.5294, 0.4835], ["H", "1a", 0.1363, 0.4061, 0.1101], ["H", "1a", 0.1999, 0.8611, 0.454], ["H", "1a", 0.219, 0.7526, 0.171], ["H", "1a", 0.2456, 0.1169, 0.4092], ["H", "1a", 0.2586, 0.4655, 0.5966], ["H", "1a", 0.2702, 0.0098, 0.6702], ["H", "1a", 0.2767, 0.3615, 0.2286], ["H", "1a", 0.3632, 0.6759, 0.2828], ["H", "1a", 0.3936, 0.6466, 0.7949], ["H", "1a", 0.4059, 0.0782, 0.8429], ["H", "1a", 0.4378, 0.7634, 0.1345], ["H", "1a", 0.4448, 0.9086, 0.2949], ["H", "1a", 0.4554, 0.6092, 0.9472], ["H", "1a", 0.5414, 0.7435, 0.8344], ["H", "1a", 0.6046, 0.4333, 0.8307], ["H", "1a", 0.6102, 0.1517, 0.3686], ["H", "1a", 0.6322, 0.4001, 0.2503], ["H", "1a", 0.6356, 0.0811, 0.6037], ["H", "1a", 0.6868, 0.5831, 0.3637], ["H", "1a", 0.699, 0.2608, 0.7174], ["H", "1a", 0.7953, 0.9357, 0.908], ["H", "1a", 0.8, 0.4463, 0.9903], ["H", "1a", 0.8546, 0.6117, 0.9118], ["H", "1a", 0.9302, 0.9961, 0.0845], ["H", "1a", 0.9684, 0.937, 0.7011], ["H", "1a", 0.9723, 0.3382, 0.8254], ["H", "1a", 0.9957, 0.1789, 0.1944], ["P", "1a", 0.2961, 0.0841, 0.1208], ["P", "1a", 0.7541, 0.5835, 0.6376], ["S", "1a", 0.5301, 0.1801, 0.0574], ["S", "1a", 0.6923, 0.7912, 0.5331]]}}, "measured": ["Measured at 233 K: a = 7.166 Å, b = 9.100 Å, c = 10.080 Å, α = 75.80°, β = 84.52° and γ = 83.91° (Inorganic Chemistry, 2001; COD 4320417). The relaxed volume is 5.7% smaller. In the measured cell, the relaxed fractional coordinates put every atom but H within 0.16 Å of its measured place, and every H within 0.32 Å. A measured place of H is often rough, above all where it was found with X-rays, which hardly see H and put it too near the atom that it is bonded to."], "notes_on_the_results": {"notes": ["DFT reaches this structure both by itself and after a learned potential has taken the relaxation's first steps. No distortion of lower symmetry was looked for, except any that an order of spins or orbitals brings, so the crystal may be unstable against one.", "Its volume ends 6% smaller than in the measured structure from which it began. The calculation leaves out thermal and zero-point expansion.", "The strongest bonds, judged by their lengths, form separate C₁₂H₁₇PS groups, and the shortest contact between those is H–H at 2.24 Å. Between atoms other than H it is C–S at 3.46 Å.", "The formation energy is relative to graphite, H₂ molecules, black P (measured enthalpies usually start from red P or else from white P, which lies higher) and orthorhombic S₈.", "The PS in the mixture lies 24 meV per atom below a measured form, which is in space group C2/c (COD 2106562).", "No moments survive from a start with parallel spins.", "The band gap is indirect, from the zone-boundary point k = (0, 0, 0.5) to a point near k = (0.33, −0.2, 0.47). The least direct gap lies at a point near k = (−0.26, 0.29, 0.51). Here k is in the reciprocal axes of the conventional cell."]}, "run_times": {"relaxation_and_ground_state": ["The learned potential PET-MAD, first guess at the structure, which DFT may not use (62 atoms): 58 s on 4 vCPUs (Intel Xeon).", "r²SCAN+rVV10 single point, 2 runs (62 atoms, 18 k-points, spin-polarised): 17 to 24 s each on 16 vCPUs (AMD EPYC).", "r²SCAN+rVV10 relaxation, 4 runs (62 atoms): from 27 s (12 k-points, 9 steps) to 44 s (80 k-points, 2 steps) on 16 vCPUs (AMD EPYC), summing to 2.5 min.", "r²SCAN+rVV10 single point with band energies, 3 runs (62 atoms, 18 k-points): from 26 s (bands at 30 k-points) to 50 s (bands at 96 k-points) on 16 vCPUs (AMD EPYC), summing to 1.8 min.", "Together these used 83 vCPU-minutes."]}}